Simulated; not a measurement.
{"formula": "YAu3", "space_group": "Pmmn", "property": "surface energy and work function", "of": {"face": "(0 1 0)", "termination": "half a plane of Au, with half a plane of Au at 0.10 Å and YAu at 1.60 Å beneath it as cut"}, "method": {"name": "r²SCAN on a slab", "program": "dft", "known_error": "In our r²SCAN tests, work functions were 0.2 eV too low on average and up to 0.7 (37 faces of 16 crystals), and five elements' mean surface energies within 21% of measurement; compounds' are untested."}, "notes": ["The surface stress is rough: in our test on one face of a metal, it went from 0.8 to 1.9 N/m with the mesh and the thickness.", "The cut isn't flat, but goes round some atoms.", "The cut breaks 23.4 Au–Au (2.93 to 3.20 Å) and 23.4 Y–Au (2.99 to 3.10 Å) bonds per nm², for the two new faces together.", "The slab is bare and stoichiometric. A learned potential (PET-OMat) chose its cut and starting positions, from which r²SCAN relaxed it. A reconstruction may have been missed, and no other thickness was tried.", "The values leave out spin–orbit coupling."], "caution": "The crystal's structure or ground state is in some doubt; see the notes after the results.", "structure": {"origin_choice": 2, "cell": {"a": 5.017, "b": 6.195, "c": 5.105}, "sites": [["Y", "2a", 0.25, 0.25, 0.1559], ["Au", "2b", 0.25, 0.75, 0.1688], ["Au", "4e", 0.25, 0.5083, 0.6611]], "relaxed_in": "r²SCAN", "starting_structure": "a calculated one from the Materials Project", "slab": {"atoms": 48, "thickness_A": 18.6, "surface_cell": {"a": 5.02, "b": 10.21, "gamma": 90.0}}}, "values": {"surface_energy_J_per_m2": 1.07, "work_function_eV": 4.31, "tensile_surface_stress_averaged_over_directions_N_per_m": 1.0, "outer_atoms_move_out_from_slab_middle_A": {"Au": 0.04}}, "ground_state": {"method": "r²SCAN", "program": "dft", "energy_above_hull_meV_per_atom": 0, "magnetic_order": "none"}, "notes_on_the_results": {"notes": ["Another cut of this face gives 1.15 J/m².", "The remaining notes are on the crystal's structure and ground state.", "Learned potentials relaxed some other structures of this formula and put them higher, and DFT didn't calculate them, so one may still be lower."]}, "run_times": {"this_property": ["The learned potential PET-OMat, first guess at the structure, which DFT may not use (8 atoms): 13 s on 4 vCPUs (AMD EPYC).", "The learned potential PET-OMat, screening and relaxations of candidate slabs, 3 runs (at most 112 atoms): from 38 s (1 face) to 2.1 min (13 faces) on 16 vCPUs, summing to 4.0 min.", "r²SCAN relaxation in a fixed cell, 4 runs (cell with vacuum): from 36 s (24 atoms, 48 k-points, 4 steps) to 3.2 min (48 atoms, 32 k-points, 4 steps) on 16 vCPUs (AMD EPYC), summing to 6.8 min.", "r²SCAN single point, 7 runs: from 13 s (8 atoms, 1,287 k-points) to 3.4 min (48 atoms, 66 k-points, cell with vacuum) on 16 vCPUs (AMD EPYC), summing to 7.4 min.", "Together these used 4.9 vCPU-hours.", "These runs were for 4 cuts of its faces together."]}}